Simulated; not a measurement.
{"material": "amorphous Si₁O₀.₄₄N₁.₀₄ on 3C-SiC", "family": "amorphous insulators on silicon, germanium and other cubic channels", "design": {"channel": "3C-SiC", "host": "Si", "guest": null, "share": 0.5, "nitrogen": 0.7}, "what": "one periodic stack of amorphous Si₁O₀.₄₄N₁.₀₄ and 3C-SiC(001), with two interfaces", "formula": "C60N56O24Si114", "method": "A stack is periodic, with two abrupt interfaces on 3C-SiC(001), and has no native oxide, interlayer, hydrogen or fixed charge. Both of the channel's faces end in Si. The insulator has just enough extra anions to take the electrons of the faces' cut bonds. The insulator was melted and quenched between the faces by the learned potential PET-MAD, with every mass set to 25 u, under restraints that keep the channel whole, its back bonds free of anions, the anions apart and the film unpolarised. Then r²SCAN relaxed it for up to about eight steps at one k-point, with the channel's inner planes held, and lined up the two sides by the potentials at their atoms. The insulator's edges are medians over 5 cells of the glass alone, which PET-MAD quenched and r²SCAN relaxed. They are from PBE0 with 1/ε∞ of exact exchange, in one snapshot of PET-MAD's zero-point and 300 K vibrations. The channel's edges are HSE06's at r²SCAN's lattice, with the valence edge raised as spin–orbit coupling raises r²SCAN's. The code is our DFT code, but for the channel's lattice and spin–orbit shift and the glass's ε∞, which are VASP's.", "check_against_measurements": {"summary": "This method failed its check, against internal photoemission from one group on 12 channels and photoemission from seven groups on silicon. Between channels, a change in the insulator's conduction edge over the channel's valence edge was 0.68 eV off (root mean square), where 0.5 was allowed and predicting no change gives 0.70. A change of insulator was 0.69 eV off for electrons, against 0.64, and 0.87 for holes, against 0.92. Without silica, both were about twice as far off as predicting no change. Against internal photoemission, the conduction edges of insulators other than silica lay 0.5 eV too low on silicon, on average, and 0.5 eV too high on germanium. Barriers for holes were 0.7 eV too high on average, and Al₂O₃'s and HfO₂'s on silicon 0.9 to 2.3 eV too high. Nine of the alloy channels weren't compared, SiGe among them. The channel's gap, which the barrier for electrons subtracts, is unchecked, as are the density, the permittivity and the bonds.", "properties": {}}, "caveats": ["The potential feels no long-range field, and it sets where the ions near the interface end up, and so the interface's dipole. Melting eight pairs again in r²SCAN moved their mean barriers by up to 0.7 eV, and the standard errors leave that out.", "A stack has a gap if r²SCAN gives it over 0.3 eV at its one k-point. The others are averaged in, and the mean is unsound if they are the majority.", "By our own rule, a cell is partly crystallised if its cations' strongest Bragg peak is over half a perfect crystal's. Glassy ones have 0.15 to 0.4 of it, and some lie between.", "The hybrid's gaps of these glasses can miss those of real films by about 2 eV either way. Silica's is 9.9 eV against a measured 8.9 (Afanas'ev and Stesmans, 2000)."], "this_stack": {"electron_barrier_ev": 3.522, "hole_barrier_ev": 0.046, "r2scan_gap_at_one_k_point_ev": 0.794}, "mean_of_all_stacks": {"electron_barrier_ev": 3.211, "hole_barrier_ev": 0.356, "percent_with_a_gap": 80.0}, "partly_crystallised": false, "strongest_bragg_peak_of_the_cations": 0.223, "mean_atom_of_the_channel_faces": {"bonds_to_insulator_anions": 2.0, "bonds_to_insulator_cations": 0.0, "bonds_along_the_face": 0.0, "share_with_under_four_bonds": 0.0}, "largest_force_left_ev_angstrom": 0.082, "quench_ps": 13.8, "structure_from_learned_potential": {"lattice_angstrom": [[8.708, 4.354, 0.0], [-4.354, 8.708, 0.0], [0.0, 0.0, 30.885]], "sites_fractional": [["Si", 0.9969, 0.0022, 0.4205], ["Si", 0.2985, 0.0996, 0.4218], ["Si", 0.1939, 0.3958, 0.4241], ["Si", 0.4936, 0.4979, 0.4279], ["Si", 0.4056, 0.8088, 0.4287], ["Si", 0.7032, 0.9007, 0.4199], ["Si", 0.598, 0.196, 0.4228], ["Si", 0.9006, 0.3006, 0.4214], ["Si", 0.7902, 0.5983, 0.4276], ["Si", 0.097, 0.7054, 0.4282], ["C", 0.2485, 0.2505, 0.3878], ["C", 0.3537, 0.949, 0.3883], ["C", 0.447, 0.6514, 0.3927], ["C", 0.5469, 0.3512, 0.3898], ["C", 0.6503, 0.0504, 0.3864], ["C", 0.746, 0.7444, 0.3881], ["C", 0.8464, 0.4539, 0.3897], ["C", 0.9492, 0.1512, 0.3866], ["C", 0.0491, 0.8472, 0.3882], ["C", 0.1486, 0.5538, 0.3919], ["Si", 0.1002, 0.1997, 0.3519], ["Si", 0.2011, 0.8983, 0.3532], ["Si", 0.299, 0.6021, 0.3546], ["Si", 0.3993, 0.3009, 0.3528], ["Si", 0.4998, 0.9993, 0.3521], ["Si", 0.5964, 0.6983, 0.3535], ["Si", 0.6979, 0.401, 0.3534], ["Si", 0.7997, 0.1005, 0.3516], ["Si", 0.8987, 0.7969, 0.3529], ["Si", 0.9984, 0.503, 0.3539], ["C", 0.15, 0.05, 0.3172], ["C", 0.45, 0.15, 0.3172], ["C", 0.35, 0.45, 0.3172], ["C", 0.65, 0.55, 0.3172], ["C", 0.55, 0.85, 0.3172], ["C", 0.85, 0.95, 0.3172], ["C", 0.75, 0.25, 0.3172], ["C", 0.05, 0.35, 0.3172], ["C", 0.95, 0.65, 0.3172], ["C", 0.25, 0.75, 0.3172], ["Si", 0.0, 0.0, 0.282], ["Si", 0.3, 0.1, 0.282], ["Si", 0.2, 0.4, 0.282], ["Si", 0.5, 0.5, 0.282], ["Si", 0.4, 0.8, 0.282], ["Si", 0.7, 0.9, 0.282], ["Si", 0.6, 0.2, 0.282], ["Si", 0.9, 0.3, 0.282], ["Si", 0.8, 0.6, 0.282], ["Si", 0.1, 0.7, 0.282], ["C", 0.25, 0.25, 0.2467], ["C", 0.35, 0.95, 0.2467], ["C", 0.45, 0.65, 0.2467], ["C", 0.55, 0.35, 0.2467], ["C", 0.65, 0.05, 0.2467], ["C", 0.75, 0.75, 0.2467], ["C", 0.85, 0.45, 0.2467], ["C", 0.95, 0.15, 0.2467], ["C", 0.05, 0.85, 0.2467], ["C", 0.15, 0.55, 0.2467], ["Si", 0.1, 0.2, 0.2115], ["Si", 0.2, 0.9, 0.2115], ["Si", 0.3, 0.6, 0.2115], ["Si", 0.4, 0.3, 0.2115], ["Si", 0.5, 1.0, 0.2115], ["Si", 0.6, 0.7, 0.2115], ["Si", 0.7, 0.4, 0.2115], ["Si", 0.8, 0.1, 0.2115], ["Si", 0.9, 0.8, 0.2115], ["Si", 1.0, 0.5, 0.2115], ["C", 0.15, 0.05, 0.1762], ["C", 0.45, 0.15, 0.1762], ["C", 0.35, 0.45, 0.1762], ["C", 0.65, 0.55, 0.1762], ["C", 0.55, 0.85, 0.1762], ["C", 0.85, 0.95, 0.1762], ["C", 0.75, 0.25, 0.1762], ["C", 0.05, 0.35, 0.1762], ["C", 0.95, 0.65, 0.1762], ["C", 0.25, 0.75, 0.1762], ["Si", 0.0, 0.0, 0.141], ["Si", 0.3, 0.1, 0.141], ["Si", 0.2, 0.4, 0.141], ["Si", 0.5, 0.5, 0.141], ["Si", 0.4, 0.8, 0.141], ["Si", 0.7, 0.9, 0.141], ["Si", 0.6, 0.2, 0.141], ["Si", 0.9, 0.3, 0.141], ["Si", 0.8, 0.6, 0.141], ["Si", 0.1, 0.7, 0.141], ["C", 0.25, 0.25, 0.1057], ["C", 0.35, 0.95, 0.1057], ["C", 0.45, 0.65, 0.1057], ["C", 0.55, 0.35, 0.1057], ["C", 0.65, 0.05, 0.1057], ["C", 0.75, 0.75, 0.1057], ["C", 0.85, 0.45, 0.1057], ["C", 0.95, 0.15, 0.1057], ["C", 0.05, 0.85, 0.1057], ["C", 0.15, 0.55, 0.1057], ["Si", 0.1, 0.1983, 0.0705], ["Si", 0.1998, 0.9, 0.0703], ["Si", 0.3005, 0.6004, 0.0705], ["Si", 0.4002, 0.3012, 0.0711], ["Si", 0.4997, 0.0025, 0.071], ["Si", 0.6006, 0.6996, 0.0715], ["Si", 0.7007, 0.399, 0.0714], ["Si", 0.8001, 0.1003, 0.0716], ["Si", 0.9004, 0.7985, 0.0711], ["Si", 0.0005, 0.4972, 0.0714], ["C", 0.1496, 0.0476, 0.0336], ["C", 0.45, 0.1545, 0.0354], ["C", 0.3517, 0.4507, 0.035], ["C", 0.6523, 0.5509, 0.0363], ["C", 0.5503, 0.849, 0.0367], ["C", 0.8515, 0.9503, 0.0362], ["C", 0.7504, 0.2486, 0.0364], ["C", 0.0497, 0.3486, 0.0353], ["C", 0.9517, 0.6463, 0.0359], ["C", 0.2497, 0.7506, 0.034], ["Si", 0.998, 0.9988, 0.9995], ["Si", 0.3008, 0.1037, 0.0003], ["Si", 0.2006, 0.3988, 0.0012], ["Si", 0.5026, 0.4981, 0.0016], ["Si", 0.4005, 0.8023, 0.0011], ["Si", 0.6991, 0.9067, 0.0041], ["Si", 0.6012, 0.2035, 0.001], ["Si", 0.9, 0.2974, 0.0015], ["Si", 0.8055, 0.592, 0.0024], ["Si", 0.0999, 0.694, 0.0004], ["N", 0.6149, 0.8892, 0.6026], ["O", 0.9819, 0.5102, 0.5721], ["N", 0.0161, 0.5898, 0.6718], ["Si", 0.9375, 0.9491, 0.6173], ["O", 0.0039, 0.2244, 0.8908], ["Si", 0.5075, 0.9923, 0.9381], ["N", 0.5143, 0.3061, 0.836], ["N", 0.7882, 0.3607, 0.6129], ["N", 0.2146, 0.3482, 0.8529], ["N", 0.9405, 0.9288, 0.8105], ["Si", 0.7697, 0.2189, 0.5025], ["N", 0.7569, 0.6638, 0.7081], ["N", 0.9007, 0.9708, 0.9037], ["O", 0.5804, 0.1791, 0.7546], ["O", 0.927, 0.1648, 0.51], ["Si", 0.621, 0.9195, 0.5062], ["N", 0.2777, 0.9569, 0.695], ["N", 0.0401, 0.2496, 0.5834], ["N", 0.7516, 0.2472, 0.4488], ["N", 0.9072, 0.7233, 0.8853], ["N", 0.8963, 0.4013, 0.7362], ["N", 0.3554, 0.3265, 0.7729], ["N", 0.9312, 0.6628, 0.4578], ["Si", 0.2032, 0.5617, 0.6662], ["N", 0.6953, 0.8949, 0.7642], ["N", 0.3238, 0.0868, 0.8252], ["O", 0.0784, 0.9576, 0.6431], ["Si", 0.8899, 0.8121, 0.4877], ["Si", 0.8867, 0.1419, 0.9169], ["Si", 0.6764, 0.0593, 0.7365], ["Si", 0.0406, 0.1163, 0.5457], ["Si", 0.009, 0.4292, 0.6944], ["N", 0.148, 0.0448, 0.4486], ["Si", 0.6637, 0.0261, 0.6371], ["N", 0.5685, 0.8595, 0.4553], ["Si", 0.4508, 0.859, 0.5806], ["O", 0.9623, 0.2672, 0.808], ["N", 0.7122, 0.6004, 0.5651], ["Si", 0.7052, 0.4029, 0.9352], ["Si", 0.2652, 0.9165, 0.8163], ["O", 0.5587, 0.8418, 0.9177], ["O", 0.636, 0.0679, 0.8375], ["N", 0.4379, 0.8583, 0.8289], ["O", 0.1848, 0.0441, 0.5288], ["Si", 0.9108, 0.2388, 0.6224], ["Si", 0.756, 0.6548, 0.8665], ["Si", 0.6329, 0.5137, 0.5181], ["Si", 0.7384, 0.4832, 0.7253], ["Si", 0.4089, 0.5328, 0.5885], ["O", 0.6346, 0.4497, 0.7661], ["Si", 0.3345, 0.2675, 0.8249], ["N", 0.4539, 0.9369, 0.5301], ["O", 0.446, 0.693, 0.5849], ["N", 0.7543, 0.7543, 0.9692], ["Si", 0.6363, 0.3507, 0.6379], ["O", 0.5055, 0.4404, 0.6215], ["N", 0.6396, 0.0463, 0.9732], ["Si", 0.8772, 0.9299, 0.7625], ["N", 0.8621, 0.793, 0.6258], ["N", 0.7607, 0.8295, 0.5269], ["N", 0.2518, 0.7806, 0.4607], ["Si", 0.9515, 0.2332, 0.7549], ["O", 0.9838, 0.2911, 0.6657], ["N", 0.6396, 0.9613, 0.6894], ["Si", 0.8218, 0.4633, 0.5696], ["N", 0.8418, 0.1023, 0.7461], ["N", 0.567, 0.3589, 0.9702], ["N", 0.0311, 0.837, 0.9709], ["Si", 0.6399, 0.801, 0.7168], ["Si", 0.8994, 0.8191, 0.9329], ["Si", 0.3278, 0.8006, 0.7211], ["N", 0.4641, 0.4889, 0.5358], ["O", 0.1512, 0.5466, 0.977], ["Si", 0.5997, 0.6958, 0.9389], ["O", 0.9673, 0.9846, 0.568], ["Si", 0.2409, 0.9908, 0.6413], ["N", 0.8413, 0.4422, 0.971], ["O", 0.1947, 0.4098, 0.5298], ["N", 0.2409, 0.4976, 0.6107], ["Si", 0.6075, 0.202, 0.8702], ["O", 0.0413, 0.8428, 0.5061], ["N", 0.851, 0.9416, 0.4505], ["N", 0.1175, 0.1632, 0.7401], ["O", 0.6614, 0.4005, 0.687], ["N", 0.3657, 0.9563, 0.9714], ["N", 0.3424, 0.4347, 0.4564], ["Si", 0.4688, 0.1107, 0.5089], ["O", 0.3169, 0.888, 0.6087], ["Si", 0.7402, 0.7696, 0.5817], ["N", 0.3037, 0.6789, 0.6853], ["Si", 0.0666, 0.2825, 0.8472], ["N", 0.7487, 0.3784, 0.5265], ["Si", 0.4056, 0.198, 0.649], ["N", 0.4904, 0.7633, 0.7446], ["N", 0.2209, 0.8661, 0.7661], ["Si", 0.2566, 0.2883, 0.7282], ["Si", 0.3474, 0.3891, 0.5099], ["N", 0.9709, 0.8645, 0.7182], ["N", 0.7394, 0.2547, 0.905], ["O", 0.3881, 0.2369, 0.53], ["N", 0.4471, 0.1387, 0.4533], ["Si", 0.1357, 0.9743, 0.7283], ["Si", 0.5665, 0.7936, 0.7953], ["O", 0.3889, 0.2526, 0.697], ["Si", 0.9849, 0.8806, 0.8575], ["N", 0.6456, 0.0981, 0.5148], ["Si", 0.1196, 0.4143, 0.5766], ["N", 0.275, 0.1474, 0.6234], ["N", 0.6722, 0.5632, 0.909], ["O", 0.0457, 0.3483, 0.4475], ["N", 0.1794, 0.4235, 0.7042], ["N", 0.9373, 0.1483, 0.9712], ["N", 0.5741, 0.1825, 0.6372], ["N", 0.6651, 0.6909, 0.8258], ["N", 0.8313, 0.0826, 0.6318], ["N", 0.4831, 0.102, 0.898], ["Si", 0.176, 0.9247, 0.4889], ["O", 0.1567, 0.875, 0.8571], ["Si", 0.4726, 0.0201, 0.8463], ["Si", 0.5314, 0.3225, 0.7786], ["Si", 0.9108, 0.7289, 0.6805], ["O", 0.25, 0.2521, 0.9771], ["N", 0.4687, 0.6529, 0.9729], ["N", 0.6374, 0.5497, 0.4616]]}, "structure_after_r2scan": {"lattice_angstrom": [[8.708, 4.354, 0.0], [-4.354, 8.708, 0.0], [0.0, 0.0, 30.885]], "sites_fractional": [["Si", 0.9976, 0.0023, 0.4195], ["Si", 0.3001, 0.1008, 0.4206], ["Si", 0.1956, 0.397, 0.4229], ["Si", 0.4949, 0.4981, 0.4267], ["Si", 0.4067, 0.8085, 0.4275], ["Si", 0.7028, 0.9004, 0.4189], ["Si", 0.5996, 0.1961, 0.422], ["Si", 0.9013, 0.3006, 0.4204], ["Si", 0.7909, 0.5978, 0.4264], ["Si", 0.0977, 0.7061, 0.4273], ["C", 0.2491, 0.2514, 0.3868], ["C", 0.3548, 0.9494, 0.3874], ["C", 0.4478, 0.6513, 0.3915], ["C", 0.5477, 0.3512, 0.3889], ["C", 0.6508, 0.0505, 0.3857], ["C", 0.7462, 0.7443, 0.3872], ["C", 0.8473, 0.4537, 0.3887], ["C", 0.9497, 0.1514, 0.3858], ["C", 0.0496, 0.8473, 0.3874], ["C", 0.1493, 0.5545, 0.3909], ["Si", 0.1007, 0.2, 0.3518], ["Si", 0.2016, 0.8985, 0.3531], ["Si", 0.2995, 0.6023, 0.3544], ["Si", 0.4001, 0.3011, 0.3527], ["Si", 0.5004, 0.9995, 0.3519], ["Si", 0.5967, 0.6984, 0.3533], ["Si", 0.6982, 0.4008, 0.3533], ["Si", 0.7999, 0.1006, 0.3515], ["Si", 0.899, 0.7969, 0.3529], ["Si", 0.9989, 0.5031, 0.3538], ["C", 0.15, 0.05, 0.3172], ["C", 0.45, 0.15, 0.3172], ["C", 0.35, 0.45, 0.3172], ["C", 0.65, 0.55, 0.3172], ["C", 0.55, 0.85, 0.3172], ["C", 0.85, 0.95, 0.3172], ["C", 0.75, 0.25, 0.3172], ["C", 0.05, 0.35, 0.3172], ["C", 0.95, 0.65, 0.3172], ["C", 0.25, 0.75, 0.3172], ["Si", 0.0, 0.0, 0.282], ["Si", 0.3, 0.1, 0.282], ["Si", 0.2, 0.4, 0.282], ["Si", 0.5, 0.5, 0.282], ["Si", 0.4, 0.8, 0.282], ["Si", 0.7, 0.9, 0.282], ["Si", 0.6, 0.2, 0.282], ["Si", 0.9, 0.3, 0.282], ["Si", 0.8, 0.6, 0.282], ["Si", 0.1, 0.7, 0.282], ["C", 0.25, 0.25, 0.2467], ["C", 0.35, 0.95, 0.2467], ["C", 0.45, 0.65, 0.2467], ["C", 0.55, 0.35, 0.2467], ["C", 0.65, 0.05, 0.2467], ["C", 0.75, 0.75, 0.2467], ["C", 0.85, 0.45, 0.2467], ["C", 0.95, 0.15, 0.2467], ["C", 0.05, 0.85, 0.2467], ["C", 0.15, 0.55, 0.2467], ["Si", 0.1, 0.2, 0.2115], ["Si", 0.2, 0.9, 0.2115], ["Si", 0.3, 0.6, 0.2115], ["Si", 0.4, 0.3, 0.2115], ["Si", 0.5, 1.0, 0.2115], ["Si", 0.6, 0.7, 0.2115], ["Si", 0.7, 0.4, 0.2115], ["Si", 0.8, 0.1, 0.2115], ["Si", 0.9, 0.8, 0.2115], ["Si", 1.0, 0.5, 0.2115], ["C", 0.15, 0.05, 0.1762], ["C", 0.45, 0.15, 0.1762], ["C", 0.35, 0.45, 0.1762], ["C", 0.65, 0.55, 0.1762], ["C", 0.55, 0.85, 0.1762], ["C", 0.85, 0.95, 0.1762], ["C", 0.75, 0.25, 0.1762], ["C", 0.05, 0.35, 0.1762], ["C", 0.95, 0.65, 0.1762], ["C", 0.25, 0.75, 0.1762], ["Si", 0.0, 0.0, 0.141], ["Si", 0.3, 0.1, 0.141], ["Si", 0.2, 0.4, 0.141], ["Si", 0.5, 0.5, 0.141], ["Si", 0.4, 0.8, 0.141], ["Si", 0.7, 0.9, 0.141], ["Si", 0.6, 0.2, 0.141], ["Si", 0.9, 0.3, 0.141], ["Si", 0.8, 0.6, 0.141], ["Si", 0.1, 0.7, 0.141], ["C", 0.25, 0.25, 0.1057], ["C", 0.35, 0.95, 0.1057], ["C", 0.45, 0.65, 0.1057], ["C", 0.55, 0.35, 0.1057], ["C", 0.65, 0.05, 0.1057], ["C", 0.75, 0.75, 0.1057], ["C", 0.85, 0.45, 0.1057], ["C", 0.95, 0.15, 0.1057], ["C", 0.05, 0.85, 0.1057], ["C", 0.15, 0.55, 0.1057], ["Si", 0.1, 0.1986, 0.0701], ["Si", 0.1998, 0.9, 0.0699], ["Si", 0.3006, 0.6004, 0.0701], ["Si", 0.4001, 0.3011, 0.0707], ["Si", 0.4999, 0.0022, 0.0705], ["Si", 0.6005, 0.6997, 0.0711], ["Si", 0.7008, 0.3992, 0.0709], ["Si", 0.8002, 0.1004, 0.0711], ["Si", 0.9002, 0.7989, 0.0707], ["Si", 0.0005, 0.4976, 0.071], ["C", 0.1498, 0.0479, 0.0332], ["C", 0.4497, 0.1547, 0.0348], ["C", 0.3515, 0.4506, 0.0345], ["C", 0.6522, 0.5512, 0.0356], ["C", 0.5505, 0.849, 0.0359], ["C", 0.8517, 0.9505, 0.0355], ["C", 0.7507, 0.2487, 0.0357], ["C", 0.05, 0.349, 0.0348], ["C", 0.9517, 0.6468, 0.0353], ["C", 0.2497, 0.7506, 0.0336], ["Si", 0.9988, 0.999, 0.9986], ["Si", 0.3005, 0.1042, 0.9994], ["Si", 0.2006, 0.399, 0.0005], ["Si", 0.5023, 0.4983, 0.0006], ["Si", 0.4004, 0.8025, 0.0001], ["Si", 0.6993, 0.9074, 0.0031], ["Si", 0.6012, 0.2038, 0.0001], ["Si", 0.9005, 0.2977, 0.0006], ["Si", 0.8058, 0.5919, 0.0015], ["Si", 0.1002, 0.6941, 0.9995], ["N", 0.6153, 0.8934, 0.6005], ["O", 0.9846, 0.5109, 0.5701], ["N", 0.0221, 0.5919, 0.6705], ["Si", 0.9399, 0.9496, 0.6164], ["O", 0.004, 0.2229, 0.889], ["Si", 0.5079, 0.9928, 0.9374], ["N", 0.5182, 0.3045, 0.8344], ["N", 0.7893, 0.36, 0.6104], ["N", 0.2187, 0.3479, 0.8515], ["N", 0.9491, 0.9328, 0.8092], ["Si", 0.7718, 0.2198, 0.5016], ["N", 0.7617, 0.6647, 0.7063], ["N", 0.9022, 0.9711, 0.9026], ["O", 0.5833, 0.18, 0.7526], ["O", 0.9284, 0.1626, 0.5087], ["Si", 0.6208, 0.9209, 0.5053], ["N", 0.2808, 0.9522, 0.6931], ["N", 0.0435, 0.2507, 0.5817], ["N", 0.7535, 0.247, 0.4473], ["N", 0.9076, 0.7251, 0.8838], ["N", 0.9004, 0.401, 0.7349], ["N", 0.3586, 0.3252, 0.7716], ["N", 0.9319, 0.6647, 0.4556], ["Si", 0.2091, 0.5616, 0.6654], ["N", 0.7004, 0.8952, 0.7634], ["N", 0.3281, 0.0851, 0.8238], ["O", 0.08, 0.96, 0.6421], ["Si", 0.8897, 0.8131, 0.4864], ["Si", 0.8885, 0.1419, 0.9161], ["Si", 0.6799, 0.0593, 0.7357], ["Si", 0.0425, 0.1162, 0.5451], ["Si", 0.0133, 0.4315, 0.6935], ["N", 0.1503, 0.0443, 0.4465], ["Si", 0.6663, 0.0279, 0.6362], ["N", 0.5683, 0.8594, 0.4538], ["Si", 0.4503, 0.8603, 0.5796], ["O", 0.9693, 0.2668, 0.8066], ["N", 0.7168, 0.6024, 0.5626], ["Si", 0.7052, 0.4035, 0.9344], ["Si", 0.2688, 0.9145, 0.8154], ["O", 0.5582, 0.8421, 0.9171], ["O", 0.6393, 0.0669, 0.8367], ["N", 0.442, 0.8567, 0.8276], ["O", 0.1857, 0.046, 0.5264], ["Si", 0.9133, 0.2406, 0.6211], ["Si", 0.7566, 0.6546, 0.8654], ["Si", 0.6354, 0.515, 0.517], ["Si", 0.7429, 0.484, 0.7243], ["Si", 0.4126, 0.535, 0.5874], ["O", 0.6366, 0.449, 0.7642], ["Si", 0.3384, 0.266, 0.8239], ["N", 0.4528, 0.9393, 0.5283], ["O", 0.4538, 0.694, 0.582], ["N", 0.7547, 0.7551, 0.9678], ["Si", 0.6391, 0.352, 0.6368], ["O", 0.5123, 0.4453, 0.6197], ["N", 0.64, 0.0468, 0.9722], ["Si", 0.8818, 0.9312, 0.7618], ["N", 0.8636, 0.7936, 0.6244], ["N", 0.7608, 0.831, 0.5251], ["N", 0.2515, 0.782, 0.4581], ["Si", 0.956, 0.2326, 0.7536], ["O", 0.9867, 0.2959, 0.6637], ["N", 0.6438, 0.9619, 0.6883], ["Si", 0.8245, 0.4642, 0.5681], ["N", 0.8453, 0.1028, 0.7446], ["N", 0.5669, 0.3588, 0.9691], ["N", 0.0319, 0.8366, 0.9697], ["Si", 0.6455, 0.8017, 0.716], ["Si", 0.8999, 0.8194, 0.9318], ["Si", 0.3329, 0.7973, 0.72], ["N", 0.4661, 0.4915, 0.5339], ["O", 0.1509, 0.5462, 0.9761], ["Si", 0.5998, 0.6962, 0.9381], ["O", 0.9725, 0.9821, 0.5668], ["Si", 0.2438, 0.9863, 0.6396], ["N", 0.8419, 0.4427, 0.9699], ["O", 0.1948, 0.4145, 0.5276], ["N", 0.2447, 0.4992, 0.6088], ["Si", 0.6097, 0.2014, 0.8692], ["O", 0.0424, 0.8439, 0.5032], ["N", 0.8515, 0.9409, 0.4484], ["N", 0.1208, 0.1622, 0.7376], ["O", 0.6676, 0.4022, 0.6854], ["N", 0.3652, 0.9573, 0.9702], ["N", 0.3437, 0.4355, 0.4545], ["Si", 0.4688, 0.1125, 0.5078], ["O", 0.3097, 0.8801, 0.6054], ["Si", 0.7412, 0.7712, 0.5808], ["N", 0.3131, 0.6774, 0.6831], ["Si", 0.0723, 0.2789, 0.8462], ["N", 0.7528, 0.3807, 0.5242], ["Si", 0.4084, 0.193, 0.6478], ["N", 0.4958, 0.7632, 0.7433], ["N", 0.2273, 0.8652, 0.7647], ["Si", 0.2593, 0.2873, 0.7271], ["Si", 0.3481, 0.3929, 0.5087], ["N", 0.9754, 0.8658, 0.7173], ["N", 0.7416, 0.256, 0.9037], ["O", 0.3871, 0.2395, 0.5276], ["N", 0.4484, 0.1402, 0.4516], ["Si", 0.1412, 0.9734, 0.7274], ["Si", 0.5701, 0.7913, 0.7943], ["O", 0.3889, 0.2493, 0.6952], ["Si", 0.9886, 0.8809, 0.8564], ["N", 0.6456, 0.0997, 0.5125], ["Si", 0.1228, 0.416, 0.5753], ["N", 0.2829, 0.14, 0.62], ["N", 0.6717, 0.5641, 0.9081], ["O", 0.0471, 0.3488, 0.4451], ["N", 0.184, 0.4227, 0.7024], ["N", 0.9389, 0.1489, 0.9701], ["N", 0.5767, 0.1842, 0.6353], ["N", 0.6713, 0.6865, 0.8232], ["N", 0.8337, 0.0838, 0.6294], ["N", 0.4863, 0.1009, 0.8968], ["Si", 0.1778, 0.9259, 0.4877], ["O", 0.1601, 0.8739, 0.8565], ["Si", 0.4761, 0.0175, 0.8454], ["Si", 0.5345, 0.3226, 0.7773], ["Si", 0.9159, 0.7303, 0.6798], ["O", 0.2497, 0.2528, 0.9762], ["N", 0.4681, 0.6529, 0.9718], ["N", 0.6388, 0.5492, 0.4597]]}, "definitions": "The barrier for holes is the channel's valence edge less the insulator's, and that for electrons is the insulator's conduction edge less the channel's. By our own rule, the glass's valence edge passes over one filled level for every 20 anions, which in oxides usually puts it 0.2 to 0.7 eV under the highest, and with nitrogen can put it further. Its conduction edge passes over up to as many empty levels that are spread over fewer than ten atoms.", "run_times": ["r²SCAN and HSE06 on the channel's crystal in our DFT code (8 atoms): 9 s on 16 vCPUs (AMD EPYC).", "melt, quench and vibrations of the glass with PET-MAD, 6 runs (129 atoms): 2,822 to 3,154 s each on 4 vCPUs (AMD EPYC).", "r²SCAN relaxation of the glass in our DFT code, 5 runs (129 atoms): 83 to 142 s each on 16 vCPUs (AMD EPYC, Intel Xeon).", "levels of the glass in our DFT code, once with HSE06 and twice with dielectric-dependent PBE0, 5 runs (129 atoms): 141 to 441 s each on 16 vCPUs (AMD EPYC, Intel Xeon).", "r²SCAN relaxation of the glass in our DFT code, with no result: 363 s on 16 vCPUs (Intel Xeon).", "melt and quench of the insulator on the channel with PET-MAD, 10 runs (254 atoms): 746 to 1,854 s each on 16 vCPUs (AMD EPYC, Intel Xeon).", "r²SCAN relaxation of the stack in our DFT code, 10 runs (254 atoms): 53 to 211 s each on 16 vCPUs (AMD EPYC, Intel Xeon)."]}